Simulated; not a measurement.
{"formula": "CaRh4Ga8", "space_group": "I4/mmm", "property": "relaxed structure and formation energy", "method": {"name": "r²SCAN", "program": "dft", "known_error": "On alloys and other crystals with few anions or none in our tests, it missed measured formation enthalpies by 0.05 eV per atom and volumes by 1.5% on average. Its competing phases and elements may have used any of our builds. Put on one zero, their energies agreed within 0.13 meV per atom in nine of ten, but about one magnetic run in fifty ended in another state."}, "notes": ["A learned potential took the relaxation's first steps, and DFT finished it. No distortion of lower symmetry was looked for, except any that an order of spins or orbitals brings, so the crystal may be unstable against one.", "The hull is built from a list of measured and predicted phases of these elements, in the same method. Most of those were relaxed by a learned potential and then loosely by DFT, which in a few left the potential's cell as it was.", "In our tests the cohesive energies of 22 transition metals missed by 0.4 eV per atom on average, and a compound carries its elements' errors in proportion.", "The states at the Fermi level are averaged over about 0.1 eV.", "A label such as Ga1 counts that element's sites, in the structure's order.", "The formation energy is relative to fcc Ca, fcc Rh and α-Ga.", "Our list of phases has no other structure of this formula, so none was compared."], "values": {"formation_energy_eV_per_atom": -0.593, "energy_above_hull_meV_per_atom": 66, "cohesive_energy_eV_per_atom": 4.17, "band_gap_eV": 0.0, "states_at_fermi_level_per_eV_per_atom": 0.32, "unenhanced_sommerfeld_coefficient_mJ_per_K2_per_mol_of_atoms": 0.76, "density_g_per_cm3": 8.19, "volume_Å3_per_atom": 15.74, "magnetic_order": "none", "dimensions_of_bonding": 3, "is_polar": false, "nearest_neighbours_Å": {"Rh–Ga": 2.56, "Ga–Ga": 2.67, "Ca–Ga": 2.96}, "neighbours": {"Ca": "12 Ga (4 at 2.96 and 8 at 3.40 Å) and 8 Rh at 3.34 Å", "Rh": "8 Ga (4 at 2.56 and 4 at 2.68 Å), 2 Rh at 2.77 Å and 2 Ca at 3.34 Å [icosahedron]", "Ga1": "5 Ga (1 at 2.67, 2 at 2.68 and 2 at 2.94 Å), 4 Rh at 2.68 Å and 1 Ca at 2.96 Å", "Ga2": "4 Rh at 2.56 Å, 6 Ga (2 at 2.68, 2 at 2.79 and 2 at 2.94 Å) and 2 Ca at 3.40 Å [distorted icosahedron]"}, "lowest_mixture_of_other_formulas": [{"formula": "Ca2Rh3Ga9", "space_group": "C2/c", "share_of_atoms": 0.538, "formation_energy_eV_per_atom": -0.653, "structure_is_from": "Alexandria"}, {"formula": "Rh3Ga5", "space_group": "P-1", "share_of_atoms": 0.308, "formation_energy_eV_per_atom": -0.633, "structure_is_from": "the Materials Project"}, {"formula": "RhGa", "space_group": "Pm-3m", "share_of_atoms": 0.154, "formation_energy_eV_per_atom": -0.727, "structure_is_from": "the Materials Project"}], "energy_above_that_mixture_meV_per_atom": 66}, "structure": {"cell": {"a": 8.594, "c": 5.542}, "sites": [["Ca", "2a", 0, 0, 0], ["Rh", "8f", 0.25, 0.25, 0.25], ["Ga", "8i", 0.3449, 0, 0], ["Ga", "8j", 0.2702, 0.5, 0]], "relaxed_in": "r²SCAN", "before_relaxation": {"source": "a calculated one from the Alexandria database", "space_group": "I4/mmm", "cell": {"a": 8.704, "c": 5.575}, "sites": [["Ca", "2a", 0, 0, 0], ["Rh", "8f", 0.25, 0.25, 0.25], ["Ga", "8i", 0.3449, 0, 0], ["Ga", "8j", 0.2734, 0.5, 0]]}}, "notes_on_the_results": {"notes": ["No lower state came from starting with parallel spins."]}, "run_times": {"relaxation_and_ground_state": ["The learned potential PET-MAD, first guess at the structure, which DFT may not use (13 atoms): 13 s on 4 vCPUs (Intel Xeon).", "r²SCAN single point, 5 runs (13 atoms): from 21 s (160 k-points, light settings) to 45 s (500 k-points) on 4 vCPUs (Intel Xeon), summing to 2.6 min.", "r²SCAN relaxation (13 atoms, 180 k-points, 5 steps): 12 s on 16 vCPUs (Intel Xeon).", "r²SCAN single point with band energies (13 atoms, 256 k-points, bands at 139 k-points): 21 s on 16 vCPUs (AMD EPYC).", "Together these used 20 vCPU-minutes."]}}